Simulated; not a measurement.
{"material": "amorphous Si₀.₉Zr₀.₁O₂ on monolayer WS₂", "family": "amorphous insulators on monolayer channels", "design": {"channel": "WS2", "host": "Si", "guest": "Zr", "share": 0.1, "nitrogen": 0}, "what": "one periodic stack of amorphous Si₀.₉Zr₀.₁O₂ and monolayer WS₂, with two interfaces", "formula": "W12Zr4H8O86S24Si37", "method": "A stack is periodic, with one perfect trigonal prismatic sheet of 12 formula units between the two faces of a film of the insulator. The film was melted and quenched alone by the learned potential PET-MAD, with every mass set to 25 u, and four hydrogens on each face, which extra anions balance (two H₂O in an oxide). Restraints kept it within 21 Å, the anions apart, and each hydrogen on an anion near its face. That potential, with D3's dispersion, laid the sheet on the film and set the stack's height. Then r²SCAN+rVV10 relaxed its atoms for up to about eight steps at Γ, and r²SCAN at one other k-point lined up the sheet and the film's middle by the potentials at their atoms. The insulator's edges are medians over 6 cells of the glass alone, which PET-MAD quenched and r²SCAN relaxed. They are from PBE0 with 1/ε∞ of exact exchange, in one snapshot of PET-MAD's zero-point and 300 K vibrations. The sheet is cut from the 2H crystal, as r²SCAN+rVV10 relaxes that. Its edges are the free sheet's in HSE06, each moved as spin–orbit coupling moves r²SCAN's. The code is our DFT code, but for the crystal, the spin–orbit shifts and the glass's ε∞, which are VASP's.", "check_against_measurements": {"summary": "This method failed its check, against 20 barriers for holes by photoemission on MoS₂ and WS₂ of one or more layers. A change of insulator was 1.31 eV off (root mean square), where 0.5 was allowed and predicting no change gives 1.28. The values were 1.0 eV off, and the worst, one each of TiO₂ and ZnO, 2.5 eV. Three changes of channel on silica were 0.95 eV off, against 0.57. Six conduction edges by internal photoemission were from 0.4 eV too low to 1.4 eV too high. These figures are from before hydrogen was tethered to the anions in the melt. The channel's gap, which the barrier for electrons subtracts, is unchecked, as are the density, the permittivity and the bonds.", "properties": {}}, "caveats": ["The barriers rest on the dipoles of the film's faces, which the potential and the assumed amount of hydrogen set, and the standard errors leave that out. The potential feels no long-range field, and nothing keeps a film unpolarised. So a stack's barriers are for the film's middle, between faces whose own can differ by 2 eV. An insulator that is grown on a sheet may meet it quite differently, and its screening of the sheet's gap isn't included.", "A stack has a gap if r²SCAN gives it over 0.3 eV at its one k-point. The others are averaged in, and the mean is unsound if they are the majority.", "By our own rule, a cell is partly crystallised if its cations' strongest Bragg peak is over half a perfect crystal's. Glassy ones have 0.15 to 0.4 of it, and some lie between.", "The hybrid's gaps of these glasses can miss those of real films by about 2 eV either way. Silica's is 9.9 eV against a measured 8.9 (Afanas'ev and Stesmans, 2000).", "The quick quench leaves defects in some films, such as molecules of water, or silicon with under four anions."], "against_photoemission": "This very pair wasn't compared. In the check's SiO₂ on monolayer WS₂, the barrier for holes is 0.97 eV above one group's measured value. In the check's SiO₂ on multilayer WS₂, the insulator's conduction edge over the channel's valence edge is 0.59 eV above one group's measured value, and the barrier for holes is 0.85 eV above one group's measured value. This design may miss by another amount.", "this_stack": {"electron_barrier_ev": 3.393, "hole_barrier_ev": 3.908, "r2scan_gap_at_one_k_point_ev": 2.497}, "mean_of_all_stacks": {"electron_barrier_ev": 2.799, "hole_barrier_ev": 4.501, "percent_with_a_gap": 100.0}, "partly_crystallised": false, "strongest_bragg_peak_of_the_cations": 0.213, "closest_pair_across_without_hydrogen": {"atoms": "S–O", "angstrom": 2.93}, "hydrogens_on_no_anion": 0, "oxygens_with_two_or_more_hydrogens": 0, "silicons_with_under_four_anions": 0, "quench_ps": 13.8, "structure_from_learned_potential": {"lattice_angstrom": [[10.97, 0.0, 0.0], [-5.485, 9.5, 0.0], [0.0, 0.0, 29.276]], "sites_fractional": [["W", 0.1736, 0.6695, 0.0541], ["S", 0.8391, 0.3358, 0.0001], ["S", 0.8392, 0.3347, 0.1068], ["W", 0.3398, 0.0019, 0.0538], ["S", 0.007, 0.6692, 0.0021], ["S", 0.0057, 0.6684, 0.1076], ["W", 0.1723, 0.1679, 0.0531], ["S", 0.8409, 0.835, 0.0001], ["S", 0.8383, 0.8349, 0.1067], ["W", 0.3399, 0.5017, 0.0528], ["S", 0.0059, 0.1685, 0.9997], ["S", 0.0062, 0.1688, 0.1065], ["W", 0.5061, 0.835, 0.0533], ["S", 0.1722, 0.5026, 0.0002], ["S", 0.1725, 0.5011, 0.106], ["W", 0.5064, 0.3344, 0.0528], ["S", 0.1724, 0.0004, 0.0004], ["S", 0.1732, 0.0032, 0.1072], ["W", 0.6727, 0.6683, 0.053], ["S", 0.3395, 0.3347, 0.9995], ["S", 0.3402, 0.3351, 0.106], ["W", 0.8394, 0.0017, 0.0532], ["S", 0.5061, 0.6685, 0.9996], ["S", 0.5058, 0.6678, 0.1062], ["W", 0.6721, 0.168, 0.0534], ["S", 0.3387, 0.8348, 0.0004], ["S", 0.3404, 0.8356, 0.1072], ["W", 0.8388, 0.5013, 0.0539], ["S", 0.5056, 0.167, 1.0], ["S", 0.5066, 0.1697, 0.1069], ["W", 0.0063, 0.8358, 0.0542], ["S", 0.6739, 0.5018, 0.9998], ["S", 0.6714, 0.5013, 0.1065], ["W", 0.0051, 0.334, 0.0531], ["S", 0.6726, 0.0017, 0.9999], ["S", 0.6729, 0.0019, 0.1067], ["O", 0.7042, 0.3031, 0.2646], ["O", 0.8396, 0.8791, 0.5762], ["O", 0.1888, 0.7703, 0.7679], ["Si", 0.8628, 0.9304, 0.5234], ["O", 0.5476, 0.8352, 0.7159], ["Si", 0.0247, 0.6693, 0.8543], ["O", 0.5923, 0.4198, 0.6466], ["O", 0.7372, 0.9552, 0.5067], ["O", 0.6938, 0.8486, 0.2647], ["Si", 0.1597, 0.108, 0.7586], ["O", 0.5019, 0.7746, 0.463], ["O", 0.6572, 0.5159, 0.8569], ["O", 0.348, 0.2382, 0.3862], ["O", 0.8556, 0.425, 0.6565], ["O", 0.6999, 0.7269, 0.7998], ["O", 0.1692, 0.8203, 0.8508], ["Si", 0.8813, 0.1306, 0.3566], ["O", 0.5238, 0.3896, 0.2315], ["Si", 0.9506, 0.4778, 0.3792], ["Si", 0.457, 0.6813, 0.5983], ["Si", 0.8143, 0.3037, 0.3002], ["Si", 0.367, 0.9216, 0.3932], ["Si", 0.416, 0.3197, 0.6218], ["O", 0.1969, 0.0609, 0.3191], ["Si", 0.4748, 0.126, 0.6744], ["O", 0.989, 0.3137, 0.888], ["O", 0.2754, 0.7011, 0.6928], ["Si", 0.971, 0.3995, 0.6839], ["O", 0.4717, 0.8079, 0.6293], ["O", 0.0795, 0.3986, 0.6462], ["Si", 0.4927, 0.7297, 0.4107], ["Si", 0.0395, 0.7686, 0.4157], ["O", 0.295, 0.5597, 0.5931], ["O", 0.9751, 0.6518, 0.9079], ["O", 0.0681, 0.772, 0.694], ["Si", 0.1008, 0.3948, 0.3167], ["O", 0.5025, 0.1953, 0.7246], ["O", 0.0139, 0.0709, 0.5172], ["O", 0.9212, 0.3857, 0.4245], ["O", 0.7942, 0.7398, 0.3253], ["O", 0.3749, 0.0242, 0.797], ["Si", 0.9191, 0.8019, 0.5989], ["O", 0.953, 0.6209, 0.3897], ["O", 0.7968, 0.7821, 0.8836], ["Si", 0.0397, 0.9025, 0.6866], ["O", 0.7128, 0.3697, 0.5764], ["O", 0.9464, 0.2558, 0.494], ["O", 0.6246, 0.193, 0.6483], ["O", 0.1929, 0.9396, 0.2385], ["O", 0.8962, 0.8787, 0.7087], ["O", 0.3201, 0.4864, 0.196], ["Si", 0.6536, 0.5981, 0.6527], ["O", 0.8502, 0.8021, 0.4929], ["Si", 0.8059, 0.8143, 0.3755], ["O", 0.203, 0.3087, 0.4777], ["O", 0.3966, 0.5637, 0.4032], ["O", 0.4576, 0.256, 0.304], ["O", 0.4976, 0.1965, 0.5024], ["Si", 0.8287, 0.8747, 0.2933], ["O", 0.1647, 0.0508, 0.7076], ["O", 0.3196, 0.2231, 0.7737], ["O", 0.044, 0.7483, 0.4697], ["O", 0.5406, 0.2699, 0.8981], ["O", 0.9718, 0.9538, 0.2659], ["O", 0.4076, 0.9613, 0.68], ["O", 0.9431, 0.8429, 0.403], ["Si", 0.9142, 0.7004, 0.5064], ["O", 0.8565, 0.1255, 0.4104], ["Zr", 0.3403, 0.3845, 0.2443], ["O", 0.6587, 0.776, 0.3968], ["O", 0.1956, 0.8443, 0.3948], ["O", 0.5464, 0.614, 0.619], ["Si", 0.2125, 0.8981, 0.8012], ["O", 0.4318, 0.8184, 0.3825], ["Si", 0.4328, 0.8275, 0.6813], ["Si", 0.9318, 0.3688, 0.8457], ["O", 0.3809, 0.1689, 0.6418], ["Si", 0.1924, 0.4005, 0.6106], ["O", 0.9057, 0.6756, 0.8232], ["Si", 0.1421, 0.6945, 0.7186], ["Si", 0.5426, 0.2675, 0.2561], ["O", 0.6451, 0.6367, 0.7034], ["O", 0.0663, 0.1821, 0.7629], ["Si", 0.4437, 0.1831, 0.7756], ["Si", 0.0767, 0.2402, 0.5145], ["O", 0.0415, 0.2417, 0.343], ["Si", 0.916, 0.1803, 0.7595], ["O", 0.9788, 0.7462, 0.5578], ["Si", 0.3537, 0.1502, 0.3437], ["O", 0.7851, 0.3601, 0.8619], ["O", 0.2031, 0.1818, 0.2389], ["O", 0.0427, 0.5362, 0.8399], ["O", 0.0362, 0.5263, 0.721], ["O", 0.8211, 0.3973, 0.3436], ["O", 0.25, 0.4374, 0.2951], ["O", 0.0952, 0.5016, 0.3544], ["Si", 0.1442, 0.0373, 0.2667], ["Si", 0.5676, 0.8579, 0.5101], ["O", 0.7925, 0.0226, 0.7635], ["O", 0.4091, 0.0396, 0.3534], ["Si", 0.709, 0.3523, 0.6296], ["Zr", 0.6006, 0.3915, 0.5234], ["Si", 0.8539, 0.2342, 0.4496], ["Zr", 0.7129, 0.822, 0.7408], ["O", 0.9741, 0.3662, 0.2798], ["O", 0.5204, 0.741, 0.5486], ["O", 0.291, 0.3484, 0.6372], ["O", 0.852, 0.9685, 0.3438], ["O", 0.4251, 0.0001, 0.4405], ["O", 0.1163, 0.3053, 0.5656], ["O", 0.45, 0.3574, 0.5693], ["O", 0.5177, 0.4494, 0.4699], ["Zr", 0.3587, 0.3822, 0.4329], ["Si", 0.7635, 0.6777, 0.8398], ["O", 0.7749, 0.1491, 0.3224], ["Si", 0.5324, 0.0853, 0.4813], ["O", 0.9133, 0.2795, 0.8007], ["O", 0.9078, 0.254, 0.712], ["O", 0.4786, 0.1216, 0.2281], ["O", 0.6915, 0.1727, 0.4609], ["O", 0.0413, 0.9155, 0.6312], ["O", 0.5729, 0.2899, 0.8067], ["O", 0.5143, 0.9688, 0.5186], ["O", 0.8064, 0.6674, 0.6287], ["O", 0.7957, 0.5406, 0.5013], ["Si", 0.6391, 0.3608, 0.8552], ["O", 0.1149, 0.9695, 0.7913], ["H", 0.2769, 0.5061, 0.1704], ["H", 0.1839, 0.8581, 0.254], ["H", 0.7035, 0.9122, 0.2405], ["H", 0.3778, 0.06, 0.2252], ["H", 0.9644, 0.2166, 0.8866], ["H", 0.4616, 0.2817, 0.9049], ["H", 0.8406, 0.7616, 0.9087], ["H", 0.9182, 0.5558, 0.9178]]}, "structure_after_r2scan": {"lattice_angstrom": [[10.97, 0.0, 0.0], [-5.485, 9.5, 0.0], [0.0, 0.0, 29.276]], "sites_fractional": [["W", 0.1873, 0.681, 0.0588], ["S", 0.8532, 0.3472, 0.0047], ["S", 0.8532, 0.3461, 0.1121], ["W", 0.3538, 0.0136, 0.0586], ["S", 0.021, 0.681, 0.006], ["S", 0.0203, 0.6802, 0.1127], ["W", 0.1868, 0.1798, 0.0582], ["S", 0.8543, 0.8466, 0.005], ["S", 0.8528, 0.8466, 0.1122], ["W", 0.354, 0.5133, 0.0581], ["S", 0.0198, 0.1797, 0.0046], ["S", 0.0203, 0.1801, 0.1119], ["W", 0.5202, 0.8466, 0.0583], ["S", 0.1866, 0.514, 0.0048], ["S", 0.1861, 0.513, 0.1112], ["W", 0.5206, 0.3464, 0.0581], ["S", 0.1866, 0.0125, 0.0049], ["S", 0.1875, 0.0145, 0.1123], ["W", 0.6869, 0.6799, 0.0583], ["S", 0.3537, 0.3463, 0.0044], ["S", 0.3539, 0.346, 0.1115], ["W", 0.8535, 0.0133, 0.0584], ["S", 0.5206, 0.6802, 0.0046], ["S", 0.5204, 0.6799, 0.1118], ["W", 0.6867, 0.18, 0.0583], ["S", 0.3533, 0.8468, 0.0049], ["S", 0.3544, 0.8473, 0.1123], ["W", 0.8537, 0.5134, 0.0588], ["S", 0.5199, 0.1792, 0.0047], ["S", 0.5206, 0.1807, 0.112], ["W", 0.0203, 0.847, 0.0591], ["S", 0.6878, 0.5136, 0.0047], ["S", 0.6863, 0.513, 0.112], ["W", 0.0194, 0.346, 0.0581], ["S", 0.6869, 0.0133, 0.0047], ["S", 0.6868, 0.0132, 0.112], ["O", 0.705, 0.3005, 0.2638], ["O", 0.8321, 0.8733, 0.5749], ["O", 0.1856, 0.7665, 0.7655], ["Si", 0.856, 0.9255, 0.5223], ["O", 0.5391, 0.8272, 0.7145], ["Si", 0.0212, 0.663, 0.8535], ["O", 0.587, 0.4153, 0.6444], ["O", 0.7319, 0.9528, 0.5056], ["O", 0.6921, 0.8544, 0.2638], ["Si", 0.1527, 0.1013, 0.7575], ["O", 0.5003, 0.7742, 0.4605], ["O", 0.654, 0.5133, 0.8557], ["O", 0.3484, 0.2331, 0.3851], ["O", 0.8505, 0.4193, 0.6544], ["O", 0.6985, 0.7228, 0.798], ["O", 0.1659, 0.8136, 0.8489], ["Si", 0.8757, 0.128, 0.3574], ["O", 0.5279, 0.3902, 0.2307], ["Si", 0.9531, 0.4782, 0.3779], ["Si", 0.4526, 0.678, 0.5965], ["Si", 0.8155, 0.3018, 0.2993], ["Si", 0.3665, 0.9196, 0.3905], ["Si", 0.4116, 0.3148, 0.6202], ["O", 0.1948, 0.0618, 0.317], ["Si", 0.4687, 0.1211, 0.6731], ["O", 0.9788, 0.3047, 0.8868], ["O", 0.2676, 0.6957, 0.6897], ["Si", 0.9658, 0.3942, 0.6824], ["O", 0.4684, 0.8045, 0.6276], ["O", 0.0745, 0.3936, 0.6445], ["Si", 0.488, 0.7247, 0.4086], ["Si", 0.0378, 0.7684, 0.4149], ["O", 0.2906, 0.5555, 0.5918], ["O", 0.9734, 0.6503, 0.9072], ["O", 0.0602, 0.7659, 0.6922], ["Si", 0.101, 0.3901, 0.3173], ["O", 0.4957, 0.1913, 0.7229], ["O", 0.008, 0.065, 0.5159], ["O", 0.9227, 0.385, 0.4231], ["O", 0.7924, 0.7409, 0.3226], ["O", 0.3697, 0.0202, 0.7954], ["Si", 0.913, 0.7974, 0.5978], ["O", 0.957, 0.6221, 0.3879], ["O", 0.7993, 0.7815, 0.8811], ["Si", 0.0329, 0.8972, 0.6852], ["O", 0.7055, 0.3626, 0.5747], ["O", 0.9482, 0.2563, 0.4932], ["O", 0.6185, 0.188, 0.6469], ["O", 0.1907, 0.9417, 0.2361], ["O", 0.888, 0.873, 0.7062], ["O", 0.3283, 0.5009, 0.2006], ["Si", 0.6477, 0.5938, 0.6508], ["O", 0.842, 0.7968, 0.4915], ["Si", 0.8022, 0.8111, 0.3734], ["O", 0.201, 0.3008, 0.4769], ["O", 0.3911, 0.558, 0.4021], ["O", 0.4568, 0.255, 0.3025], ["O", 0.4829, 0.1901, 0.4997], ["Si", 0.8269, 0.8776, 0.2915], ["O", 0.158, 0.0447, 0.7063], ["O", 0.3123, 0.2177, 0.7722], ["O", 0.0373, 0.7447, 0.4687], ["O", 0.5322, 0.266, 0.8961], ["O", 0.9702, 0.9578, 0.2644], ["O", 0.4023, 0.9565, 0.6784], ["O", 0.939, 0.8393, 0.4011], ["Si", 0.9069, 0.6957, 0.505], ["O", 0.8445, 0.1204, 0.411], ["Zr", 0.3452, 0.3855, 0.245], ["O", 0.6527, 0.7686, 0.3939], ["O", 0.1965, 0.8486, 0.3961], ["O", 0.5446, 0.6117, 0.6157], ["Si", 0.2078, 0.8924, 0.7996], ["O", 0.4258, 0.8117, 0.3799], ["Si", 0.426, 0.8219, 0.6796], ["Si", 0.9241, 0.3618, 0.8446], ["O", 0.3755, 0.1638, 0.64], ["Si", 0.1892, 0.3967, 0.6097], ["O", 0.9027, 0.6683, 0.8217], ["Si", 0.1359, 0.6896, 0.7166], ["Si", 0.5439, 0.2662, 0.2549], ["O", 0.6357, 0.6298, 0.7014], ["O", 0.0578, 0.1738, 0.7617], ["Si", 0.4373, 0.1791, 0.7743], ["Si", 0.0745, 0.2348, 0.5138], ["O", 0.0373, 0.2395, 0.3456], ["Si", 0.9092, 0.1748, 0.7582], ["O", 0.9717, 0.7419, 0.5563], ["Si", 0.3514, 0.1467, 0.3415], ["O", 0.7775, 0.354, 0.86], ["O", 0.2042, 0.1847, 0.237], ["O", 0.0378, 0.5289, 0.8396], ["O", 0.03, 0.5212, 0.7193], ["O", 0.8241, 0.3985, 0.3421], ["O", 0.2508, 0.4285, 0.2973], ["O", 0.0977, 0.5022, 0.3533], ["Si", 0.1426, 0.0389, 0.2644], ["Si", 0.562, 0.8555, 0.5081], ["O", 0.784, 0.0171, 0.7615], ["O", 0.4037, 0.0328, 0.3495], ["Si", 0.7032, 0.3468, 0.6281], ["Zr", 0.5943, 0.385, 0.5219], ["Si", 0.8522, 0.2358, 0.4497], ["Zr", 0.7064, 0.8166, 0.7394], ["O", 0.9756, 0.3603, 0.2797], ["O", 0.5116, 0.737, 0.5462], ["O", 0.2893, 0.3467, 0.6362], ["O", 0.8491, 0.9678, 0.3434], ["O", 0.4389, 0.0059, 0.4356], ["O", 0.1151, 0.2995, 0.5647], ["O", 0.444, 0.3522, 0.5675], ["O", 0.5156, 0.4489, 0.4686], ["Zr", 0.356, 0.3767, 0.4317], ["Si", 0.7622, 0.6736, 0.8382], ["O", 0.7722, 0.1474, 0.3223], ["Si", 0.5302, 0.0865, 0.4797], ["O", 0.9062, 0.2739, 0.799], ["O", 0.9028, 0.2484, 0.7102], ["O", 0.4786, 0.1192, 0.2276], ["O", 0.6939, 0.1855, 0.4642], ["O", 0.0358, 0.9116, 0.6296], ["O", 0.5664, 0.2882, 0.8048], ["O", 0.5087, 0.9668, 0.5161], ["O", 0.8012, 0.6618, 0.6272], ["O", 0.7896, 0.5355, 0.4996], ["Si", 0.6327, 0.3569, 0.8536], ["O", 0.1087, 0.9626, 0.7899], ["H", 0.2753, 0.518, 0.1776], ["H", 0.1794, 0.8572, 0.2499], ["H", 0.6988, 0.9102, 0.2376], ["H", 0.3783, 0.0603, 0.2226], ["H", 0.9459, 0.2056, 0.8875], ["H", 0.4553, 0.2812, 0.903], ["H", 0.8492, 0.766, 0.9054], ["H", 0.9135, 0.5554, 0.9177]]}, "definitions": "The barrier for holes is the channel's valence edge less the insulator's, and that for electrons is the insulator's conduction edge less the channel's. By our own rule, the glass's valence edge passes over one filled level for every 20 anions, which in oxides usually puts it 0.2 to 0.7 eV under the highest, and with nitrogen can put it further. Its conduction edge passes over up to as many empty levels that are spread over fewer than ten atoms.", "run_times": ["r²SCAN and HSE06 on the channel in our DFT code, 2 runs (3 to 12 atoms): 22 to 28 s each on 16 vCPUs (AMD EPYC, Intel Xeon).", "melt, quench and vibrations of the glass with PET-MAD, 6 runs (114 atoms): 2,374 to 2,482 s each on 4 vCPUs (AMD EPYC).", "r²SCAN relaxation of the glass in our DFT code, 6 runs (114 atoms): 124 to 277 s each on 16 vCPUs (AMD EPYC, Intel Xeon).", "levels of the glass in our DFT code, once with HSE06 and twice with dielectric-dependent PBE0, 6 runs (114 atoms): 188 to 464 s each on 16 vCPUs (AMD EPYC, Intel Xeon).", "melt and quench of the film with PET-MAD, 16 runs (135 atoms): 1,825 to 2,632 s each on 4 vCPUs (AMD EPYC).", "relaxation of the sheet on the film with PET-MAD and D3, 16 runs (171 atoms): 343 to 940 s each on 4 vCPUs (AMD EPYC).", "r²SCAN+rVV10 relaxation of the stack in our DFT code, 16 runs (171 atoms): 66 to 147 s each on 16 vCPUs (AMD EPYC, Intel Xeon)."]}